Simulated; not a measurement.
{"formula": "Sc4Co2RuSn", "space_group": "R-3m", "property": "magnetic ground state among collinear orders", "method": {"name": "r²SCAN", "program": "dft", "known_error": "On metals of V to Ni other than oxides and halides in our tests, it told rightly whether a magnet has a net moment or is an antiferromagnet in 82 of 96, made strong magnets' net moments 14% too large on average, and gave moments to 13 of 22 that have no magnetic order. Its competing phases and elements may have used any of our builds. Put on one zero, their energies agreed within 0.13 meV per atom in nine of ten, but about one magnetic run in fifty ended in another state."}, "notes": ["The moments are spins alone, and a site's is that within a sphere whose radius is about 0.4 of its atom's shortest bond.", "A label such as Sc1 counts that element's sites, in the structure's order.", "The values with spin–orbit coupling rest on a further run, with no atom moved and the spins started along c. All the others leave it out.", "r²SCAN puts the magnetic metals Cr, Fe and Co too low in energy beside many of their compounds, so one that has been made can seem unstable, most of all where that element is among its competing phases.", "Plain r²SCAN's moments in the antiferromagnetic metals that we tested were about right where the measured ones are large, but 1 to 2 μB too high where those are about 2 μB or less. Plain r²SCAN also gives moments, small or large, to many metals that have no magnetic order."], "caution": "Some of these results are doubtful; see the notes after them.", "values": {"magnetic_order": "antiferromagnetic", "kind_of_order_is_decided_in_this_method": true, "net_moment_μB_per_formula_unit": 0.0, "site_moments_μB": {"Sc1": [0.14, -0.14], "Sc2": [0.18, -0.18], "Co": [1.61, -1.61], "Ru": [0.34, -0.34]}, "with_spin_orbit": {"sizes_of_spin_moments_μB": {"Sc": 0.16, "Co": 1.61, "Ru": 0.34}}, "without_it_on_the_same_k_points": {"sizes_of_spin_moments_μB": {"Sc": 0.16, "Co": 1.61, "Ru": 0.34}}, "list_of_orders": [{"order": "the ground state's order (spins opposed in all of the Co–Co pairs at 4.59 Å and none at 4.73 Å)", "energy_meV_per_magnetic_atom": -32}, {"order": "spins opposed in 1/3 of the Co–Co pairs at 4.59 Å and 2/3 at 4.73 Å", "energy_meV_per_magnetic_atom": -11.4}, {"order": "parallel spins", "energy_meV_per_magnetic_atom": 0}, {"order": "spins opposed in 2/3 of the Co–Co pairs at 4.59 Å and 2/3 at 4.73 Å", "energy_meV_per_magnetic_atom": 26}]}, "structure": {"cell": {"a": 4.645, "c": 22.868}, "sites": [["Sc", "6c", 0, 0, 0.1153], ["Sc", "6c", 0, 0, 0.3681], ["Co", "6c", 0, 0, 0.2482], ["Ru", "3a", 0, 0, 0], ["Sn", "3b", 0, 0, 0.5]], "relaxed_in": "r²SCAN", "starting_structure": "a calculated one from the Alexandria database"}, "ground_state": {"method": "r²SCAN", "program": "dft", "energy_above_hull_meV_per_atom": 31}, "notes_on_the_results": {"notes": ["By their coarse meshes of k-points, the list's energies can be several meV off.", "Spins are opposed in all of the Co–Co pairs at 4.59 Å and in none at 4.65 Å. The spins form (001) layers 3.7 to 3.9 Å apart, two up and two down.", "This is the lowest state found from ten collinear starts. The list's distances and energies, per Co, are from rougher runs with fewer k-points, on the structure relaxed from parallel spins. With the full k-points, and relaxed only where that promised a gain, this state lies 29 meV per Co below parallel spins. Relaxing this order promised next to no gain, so its structure is the one to which the parallel start relaxed. The list leaves out further states, from +87 up."]}}